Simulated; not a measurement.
{"formula": "La2Pt2Ag", "space_group": "P4/mbm", "property": "orbital make-up of the electronic states", "method": {"name": "r²SCAN, with Löwdin's projections of the states", "program": "our DFT code", "known_error": "In our tests on 61 crystals, our DFT code and VASP agreed within 0.05 eV on a centre and 1 point on a share nine times in ten, but another choice of orbitals often changes a share by 10 to 60% of itself, and typically moves a centre by 0.1 eV, or by 0.3 for an early metal's d and 0.7 for a metal's p."}, "notes": ["Our DFT code projects the states on free atoms' orbitals, made orthogonal by Löwdin's method, and our own script averages over energy, so counts and shares are approximate.", "A shell's centre is the mean energy of the middle 80% of its filled states, over all its element's atoms, and its marks are the means around their 10% and 90% points. Its count includes its share of the bonds, so a formally empty shell has one too.", "Energies are from the Fermi level, and states are counted down to −12 eV, or −17 for La 5d. A shell may have gaps between its marks, so its centre is a mean and needn't be a level. Weight in a distant band can pull a mark far out, and the centre too.", "Densities of states are of both spins, and are converged to about 5%, except beside narrow peaks and in dips. Those at the Fermi level are averaged over about 0.1 eV, so beside a steep edge they take in its tail.", "The rest of the states lies in shells that aren't named, such as most elements' outer s, or in no orbital, as between the atoms. Most metals' empty p shells aren't projected on, so their neighbours' counts and shares take in part of that weight.", "The d shell of La is wide enough to take in part of the neighbours' states, so its weight in the filled states and at the Fermi level can be too high.", "The f shell of La is empty in the free atom, so its count is mixed in from other states, and its weight in the filled states and at the Fermi level depends much on the projection.", "These states are calculated without spin–orbit coupling, which would split Pt 5d."], "values": {"filled_shells": {"La 5d": {"electrons_per_atom": 2.1, "centre_eV": -2.88, "lower_mark_eV": -5.0, "upper_mark_eV": -0.3}, "La 4f": {"electrons_per_atom": 0.2, "centre_eV": -2.63, "lower_mark_eV": -4.4, "upper_mark_eV": -0.5}, "Pt 5d": {"electrons_per_atom": 9.0, "centre_eV": -3.31, "lower_mark_eV": -4.5, "upper_mark_eV": -2.3}, "Ag 4d": {"electrons_per_atom": 9.8, "centre_eV": -4.72, "lower_mark_eV": -5.1, "upper_mark_eV": -3.6}}, "states_at_the_fermi_level_per_eV_per_atom": 0.69, "mean_states_per_eV_per_atom_in_ranges_from_the_fermi_level": {"−1.5 to 0 eV": 0.38, "−0.3 to 0 eV": 0.49, "0 to 0.3 eV": 0.65, "0 to 1.5 eV": 0.72}, "shares_at_the_fermi_level_percent": {"La 5d": 62, "Pt 5d": 8, "La 4f": 5, "Ag 4d": 1, "the rest": 24}, "states_at_the_fermi_level_per_eV_per_atom_of_its_element": {"La 5d": 1.07, "La 4f": 0.091, "Pt 5d": 0.14, "Ag 4d": 0.03}}, "structure": {"cell": {"a": 7.889, "c": 3.896}, "sites": [["La", "4g", 0.1706, 0.6706, 0], ["Pt", "4h", 0.368, 0.868, 0.5], ["Ag", "2b", 0, 0, 0.5]], "relaxed_in": "r²SCAN", "starting_structure": "a calculated one from the Alexandria database"}, "ground_state": {"method": "r²SCAN", "program": "our DFT code", "energy_above_hull_meV_per_atom": 20, "magnetic_order": "none"}, "notes_on_the_results": {"notes": ["Within 1.5 eV of the Fermi level the density of states, per eV and atom and averaged over about 0.1 eV, is highest (0.84) at +0.60 eV. Within 1.5 eV of the Fermi level it is lowest (0.19) at the lower end of that range."]}, "run_times": {"this_property": ["Our DFT code, r²SCAN single point with density of states (10 atoms, 225 k-points, 1,377-point k-mesh for the density of states): 22 s on 16 vCPUs (AMD EPYC)."]}}